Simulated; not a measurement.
{"fragment": "SiClI", "formula": "SiClI", "face": "PtSi(011)", "about": "Part of a network of reactions for the thermal atomic layer deposition of PtSi on itself. The slab was cut from the crystal at rev-vdW-DF2's lattice (a = 5.657, b = 3.626, c = 5.967 Å), and is 8.2 Å thick, with its lowest 50% of atoms held and Si outermost. In rev-vdW-DF2 it had the lowest surface energy of 37 endings of 9 low-index faces that aren't polar, each in its smallest cell, at chemical potentials midway between those of the film's equilibria with its two neighbouring solids. In rev-vdW-DF2's tests of this slab with Cl, CO and an adatom, a finer k-mesh than the energies' moved an energy of adsorption by up to 0.02 eV (1.4%), and more held layers by 0.11 eV (9.7%), where the percentages are of those energies' mean size.", "method": "Plane-wave PAW DFT. rev-vdW-DF2 made the structures and vibrations, from starts that learned potentials proposed, and r²SCAN+rVV10, optB88-vdW and RPBE are single points on those structures. optB88-vdW is close kin to rev-vdW-DF2, so their agreement shows little, and RPBE has no dispersion, so it binds large fragments too weakly. A star marks what is adsorbed. Each fragment is alone in its cell on a clean face, where a film that grows is crowded and rough. Energies are electronic, with no zero-point energy unless they say so. The slab is Pt48Si48, with its lowest 48 atoms held, in a cell of 1.58 nm² by 25 Å, with a dipole correction. Its k-mesh is 2×2 shifted for structures and 2×2 shifted for energies, which are extrapolated from a Gaussian smearing of 0.2 eV. Each energy had a search for lower electronic states. rev-vdW-DF2's also tested for a magnet, and the other methods have spin only where it found one. Free molecules and solids were relaxed in rev-vdW-DF2 too, in cells and meshes of their own, and each method has one cutoff for them and the slab. Atoms count as bonded within 1.22 times the sum of their covalent radii plus 0.1 Å, and hollows of different stacking aren't told apart. Wavenumbers are with the slab held still, so by the reduced mass the stretch of a bond to one of its atoms is too low, by up to about half where that atom is much the lighter.", "search": "The learned potential PET-MAD relaxed 112 starts, which were made by docking it at random sites. It then tried 64 changes to the lowest. Another learned potential relaxed 144 more starts. DFT relaxed 5 of the proposed structures.", "known_errors": ["Against 9 binding energies of H, O and small molecules on Ru, Rh and Ir, derived from measurements, the mean absolute error was 0.33 eV (29% of the mean size) in rev-vdW-DF2, 0.49 (43%) in r²SCAN+rVV10, 0.33 (29%) in optB88-vdW and 0.29 (25%) in RPBE. In rev-vdW-DF2, all of them were too strong. RPBE's error is mostly that of NH₃ and two alkanes, which it binds too weakly or not at all. In rev-vdW-DF2, 7 differences between them of over 0.2 eV (0.61 on average) were 25% off, and 100% had the right sign. So rev-vdW-DF2 missed our pass mark (0.2 eV and 25%, with differences under 50% off and 85% right in sign). Trends between faces are barely tested. No measured case had a halogen, a precursor or a large ligand, or was on Mo or a compound.", "A random 75 early fragments were searched again, about three times as hard and from another seed. In rev-vdW-DF2 that found a state over 0.1 eV lower (3% of a mean formation energy) in 6 of them, by at most 0.8 eV. The larger ones among them had had about 50 to 65 starts on PET-MAD, where later ones have 112."], "first_starts_that_became_something_else_on_PET-MAD": {"Cl* + I* + Si*": 11, "SiCl* + I*": 10, "SiI* + Cl*": 6}, "formation_energy_eV": {"reaction": "HCl(g) + SiH4(g) + HI(g) → SiClI* + 3 H2(g)", "rev-vdW-DF2": -2.35, "r²SCAN+rVV10": -2.38, "optB88-vdW": -2.39, "RPBE": -1.42, "range": "0.97 eV, 45% of their mean size (0.04 eV without RPBE)", "signs": "agree"}, "in_rev-vdW-DF2": {"bonded": "Si to 2 Pt and 1 Si", "bonds_to_the_slab_Å": {"Si2–Si(s)": [2.45], "Si2–Pt(s)": [2.48, 2.98]}, "own_bonds_Å": {"Cl1–Si2": 2.1, "Si2–I3": 2.54}, "bader_charge_e": 0.13, "bader_charges_e": {"Cl1": -0.73, "Si2": 1.27, "I3": -0.41}, "work_function_eV": {"clean": 5.07, "with_it": 5.28}, "d_band_centre_of_the_bonded_atoms_when_clean_eV": -3.4, "largest_move_of_a_slab_atom_Å": 0.3, "wavenumbers_cm-1": "23 33 65 73 113 158 268 313 480", "poses_and_their_eV_above_it_on_the_structures_mesh": [["Si to 2 Pt and 1 Si", 0.0], ["Si to 1 Pt and 1 Si; I to 1 Si", 0.05], ["Si to 2 Si", 0.05]], "structure_Å": "Cl1 0.00 0.00 2.47; Si2 -0.42 -1.55 1.13; I3 -0.68 -3.57 2.66; Pt(s) -0.73 0.18 -1.27; Pt(s) 1.24 -1.88 -0.67; Si(s) -2.55 -1.11 -0.02"}, "run_times": ["a search for a fragment's poses with the learned potential PET-MAD (99 atoms): 423 s on 16 vCPUs (AMD EPYC).", "relaxations with a learned potential, and not DFT (99 atoms): 22 s on one shared H100.", "rev-vdW-DF2 relaxation of a slab, 6 runs (96 to 99 atoms): 43 to 236 s each on 16 vCPUs (AMD EPYC, Intel Xeon).", "rev-vdW-DF2 single point on a slab, with a search for lower electronic states, 3 runs (96 to 99 atoms): 25 to 502 s each on 16 vCPUs (AMD EPYC, Intel Xeon).", "r²SCAN+rVV10 single point on a slab, with a search for lower electronic states, 2 runs (96 to 99 atoms): 137 to 283 s each on 16 vCPUs (AMD EPYC).", "optB88-vdW single point on a slab, with a search for lower electronic states, 2 runs (96 to 99 atoms): 42 to 56 s each on 16 vCPUs (AMD EPYC).", "RPBE single point on a slab, with a search for lower electronic states, 2 runs (96 to 99 atoms): 25 to 80 s each on 16 vCPUs (AMD EPYC, Intel Xeon).", "rev-vdW-DF2 force constants of an adsorbate by finite differences in the DFT code (99 atoms): 363 s on 16 vCPUs (AMD EPYC)."]}